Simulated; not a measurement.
{"series": "Loss of OH from B(OH)Z2 as a radical, in the gas", "what_changes": "the ligand Z, which stays", "about": "These values are gathered from the members' own records, and the series may have further members that aren't given here. A pair of members is compared in the methods that have both. The methods disagree on it if two put it in opposite orders, each by more than any stated margin, and it's otherwise too close to tell if one is within that margin. Signs are counted likewise. A percentage is null where the mean size is within the margin. Agreement between methods doesn't show that they're right.", "quantities": [{"quantity": "the reaction's enthalpy at 298 K, in kJ/mol", "methods_and_checks": ["Single points, in Gaussian bases, on PBE0-D3(BJ) structures, with shared vibrational and spin–orbit terms. CCSD(T) is in a triple-zeta basis, with MP2's correction to quadruple zeta. A member may never have been made. The check that follows covers only the members that are marked as within it. On 36 measured main-group bond enthalpies (nearly all to H, halogens or alkyls, and none of them to Ga or In), ωB97M-V is off by a mean of 10 kJ/mol (3.1%), and passes the marks that were set beforehand."], "members": [{"member": "BH2(OH) (Z = H)", "ωB97M-V": 638.4, "PBE0-D3(BJ)": 621.0, "r²SCAN-D4": 612.7, "ωB97M(2)": 636.8, "CCSD(T)": 630.1}, {"member": "BMe2(OH) (Z = Me)", "ωB97M-V": 626.6, "PBE0-D3(BJ)": 604.7, "r²SCAN-D4": 596.5, "ωB97M(2)": 627.2, "CCSD(T)": 622.6}, {"member": "BF2(OH) (Z = F)", "ωB97M-V": 632.6, "PBE0-D3(BJ)": 612.1, "r²SCAN-D4": 604.8, "ωB97M(2)": 628.7, "CCSD(T)": 628.1}, {"member": "BCl2(OH) (Z = Cl)", "ωB97M-V": 621.6, "PBE0-D3(BJ)": 598.6, "r²SCAN-D4": 589.4, "ωB97M(2)": 619.2, "CCSD(T)": 612.1}, {"member": "B(NMe2)2(OH) (Z = NMe2, dimethylamido)", "ωB97M-V": 594.8, "PBE0-D3(BJ)": 568.5, "r²SCAN-D4": 561.4, "ωB97M(2)": 590.6, "CCSD(T)": 586.1}, {"member": "B(OH)3 (Z = OH, hydroxo)", "ωB97M-V": 617.7, "PBE0-D3(BJ)": 596.8, "r²SCAN-D4": 589.1, "ωB97M(2)": 615.5, "CCSD(T)": 613.5}], "agreement": {"margin": 4.0, "all methods": {"on_each_member's_sign": {"agree": 6, "disagree": 0}, "on_each_pair's_order": {"agree": 12, "disagree": 0, "too_close_to_tell": 3}}, "PBE0-D3(BJ) against ωB97M-V": {"on_each_member's_sign": {"agree": 6, "disagree": 0}, "on_each_pair's_order": {"agree": 14, "disagree": 0, "too_close_to_tell": 1}, "mean_difference": -21.7, "mean_absolute_difference_as_percent_of_the_mean_size": 3.5, "mean_absolute_difference_in_changes_between_members_as_percent_of_their_mean_size": 19.8}, "r²SCAN-D4 against ωB97M-V": {"on_each_member's_sign": {"agree": 6, "disagree": 0}, "on_each_pair's_order": {"agree": 14, "disagree": 0, "too_close_to_tell": 1}, "mean_difference": -29.6, "mean_absolute_difference_as_percent_of_the_mean_size": 4.8, "mean_absolute_difference_in_changes_between_members_as_percent_of_their_mean_size": 19.9}, "ωB97M(2) against ωB97M-V": {"on_each_member's_sign": {"agree": 6, "disagree": 0}, "on_each_pair's_order": {"agree": 13, "disagree": 0, "too_close_to_tell": 2}, "mean_difference": -2.28, "mean_absolute_difference_as_percent_of_the_mean_size": 0.4, "mean_absolute_difference_in_changes_between_members_as_percent_of_their_mean_size": 11.6}, "CCSD(T) against ωB97M-V": {"on_each_member's_sign": {"agree": 6, "disagree": 0}, "on_each_pair's_order": {"agree": 13, "disagree": 0, "too_close_to_tell": 2}, "mean_difference": -6.53, "mean_absolute_difference_as_percent_of_the_mean_size": 1.1, "mean_absolute_difference_in_changes_between_members_as_percent_of_their_mean_size": 16.7}}}, {"quantity": "the length of the bond that breaks, in Å", "methods_and_checks": ["Relaxed in PBE0-D3(BJ), in the DFT code. On 33 measured gas-phase bond lengths, PBE0-D3(BJ) is off by a mean of 0.009 Å (0.5%), and passes the marks that were set beforehand."], "members": [{"member": "BH2(OH) (Z = H)", "PBE0-D3(BJ)": 1.348}, {"member": "BMe2(OH) (Z = Me)", "PBE0-D3(BJ)": 1.365}, {"member": "BF2(OH) (Z = F)", "PBE0-D3(BJ)": 1.346}, {"member": "BCl2(OH) (Z = Cl)", "PBE0-D3(BJ)": 1.341}, {"member": "B(NMe2)2(OH) (Z = NMe2, dimethylamido)", "PBE0-D3(BJ)": 1.388}, {"member": "B(OH)3 (Z = OH, hydroxo)", "PBE0-D3(BJ)": 1.366}]}]}